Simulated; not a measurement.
{"formula": "Sc6Co2Pd", "space_group": "Immm", "property": "magnetic moments under pressure", "method": {"name": "r²SCAN, from cells of slightly less and more volume with the shape and atoms relaxed, at 0 K", "program": "dft", "known_error": "In our tests of r²SCAN on three strongly magnetic metals, the net moment's fall with pressure was within 12% of the measured one in two of them, but three times too small in YFe₂, and in 29 crystals whose d ln m/d ln V was 1 or more, another meta-GGA found no magnetic order in half, and typically differed by a factor of two in the rest."}, "notes": ["The remaining notes are on the crystal's structure and ground state.", "r²SCAN puts the magnetic metals Cr, Fe and Co too low in energy beside many of their compounds, so one that has been made can seem unstable, most of all where that element is among its competing phases."], "caution": "The crystal's structure or ground state is in some doubt; see the notes after the results.", "values": {"log_moment_slope_with_log_volume": 6.67, "hydrostatic_bulk_modulus_GPa": 81.7}, "structure": {"cell": {"a": 8.649, "b": 8.873, "c": 8.953}, "sites": [["Sc", "8l", 0, 0.1911, 0.1743], ["Sc", "8m", 0.3044, 0, 0.2487], ["Sc", "8n", 0.3178, 0.2713, 0], ["Co", "4e", 0.1567, 0, 0], ["Co", "4i", 0, 0, 0.3813], ["Pd", "2b", 0, 0.5, 0.5], ["Pd", "2d", 0.5, 0, 0.5]], "relaxed_in": "r²SCAN", "starting_structure": "a calculated one from the Alexandria database"}, "ground_state": {"method": "r²SCAN", "program": "dft", "energy_above_hull_meV_per_atom": 39, "magnetic_order": "antiferromagnetic"}, "notes_on_the_results": {"notes": ["With 2% less and more volume (steps of 0.02 in ln V), and the shape and atoms relaxed, in the same magnetic order, the pressure changes by +1.70 and −1.57 GPa, which is a bulk modulus of 81.7 GPa. Each 1% of volume changes a by 0.32%, b by 0.33% and c by 0.35%.", "The integral of the spin density's size, which is 0.26 μB per atom, changes by −13.49% when squeezed and by +13.21% when stretched, so d ln m/d ln V is 6.67.", "The remaining notes are on the crystal's structure and ground state.", "DFT often gives a metal weak moments that the real one lacks, so this one's may not be real."]}, "run_times": {"this_property": ["r²SCAN relaxation in a fixed cell, 6 runs (36 atoms, 128 k-points, spin-polarised): from 4.6 min (2 steps) to 11 min (5 steps) on 16 vCPUs (Intel Xeon), summing to 45 min."]}}